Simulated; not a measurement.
{"formula": "Na(H2SO4)3(HSO4)", "space_group": "P1", "property": "relaxed structure and formation energy", "method": {"name": "r²SCAN+rVV10", "program": "dft", "known_error": "On layered crystals in our tests, it missed measured formation enthalpies by 0.08 eV per atom and volumes by 1.9% on average. Its competing phases and elements may have used any of our builds. Put on one zero, their energies agreed within 0.13 meV per atom in nine of ten, but about one magnetic run in fifty ended in another state."}, "notes": ["The hull is built from a list of measured and predicted phases of these elements, in the same method. Most of those were relaxed by a learned potential and then loosely by DFT, which in a few left the potential's cell as it was.", "The formation energy leaves out zero-point energy, which matters with so much hydrogen.", "A label such as H1 counts that element's sites, in the structure's order.", "The formation energy is relative to bcc Na, H₂ molecules, orthorhombic S₈ and O₂ molecules.", "Our list of phases has no other structure of this formula, so none was compared.", "The gap in r²SCAN+rVV10 is typically 20 to 30% too narrow, by our tests."], "values": {"formation_energy_eV_per_atom": -1.341, "energy_above_hull_meV_per_atom": 0, "cohesive_energy_eV_per_atom": 4.03, "band_gap_eV": 6.64, "gap_is_direct": false, "least_direct_gap_eV": 6.67, "density_g_per_cm3": 2.28, "volume_Å3_per_atom": 10.79, "magnetic_order": "none", "dimensions_of_bonding": 2, "is_polar": true, "nearest_neighbours_Å": {"H–O": 0.99, "S–O": 1.43, "Na–O": 2.27}, "neighbours": {"Na": "6 O at 2.27 to 2.34 Å [NaO₆ octahedron, angles 85 to 94°]", "H1, H2, H3, H4, H5 and H6": "1 O at 0.99 to 1.01 Å, facing 1 O at 1.59 to 1.69 Å (O–H···O 168 to 174°)", "H7": "2 O at 1.09 and 1.35 Å (179° apart)", "S1, S2, S3 and S4": "4 O at 1.43 to 1.56 Å", "O1, O5, O6, O11, O12 and O16": "1 S at 1.43 to 1.45 Å and 1 Na at 2.27 to 2.34 Å", "O2": "1 H at 1.35 Å and 1 S at 1.47 Å", "O3 and O14": "1 S at 1.46 to 1.48 Å", "O4, O7, O8, O9, O10, O13 and O15": "1 H at 0.99 to 1.09 Å and 1 S at 1.51 to 1.56 Å"}, "lowest_mixture_of_other_formulas": [{"formula": "H2SO4", "space_group": "P2_1/c", "share_of_atoms": 0.625, "formation_energy_eV_per_atom": -1.233, "structure_is_from": "the Materials Project"}, {"formula": "Na2(H2SO4)(HSO4)2", "space_group": "Pna2_1", "share_of_atoms": 0.375, "formation_energy_eV_per_atom": -1.519, "structure_is_from": "the Materials Project"}], "energy_above_that_mixture_meV_per_atom": 0}, "structure": {"cell": {"a": 5.088, "b": 7.345, "c": 8.357, "alpha": 81.47, "beta": 84.16, "gamma": 78.9}, "sites": [["Na", "1a", -0.0113, 0.0014, -0.0006], ["H", "1a", 0.07, 0.4837, 0.8181], ["H", "1a", 0.3256, 0.5546, 0.3388], ["H", "1a", 0.4074, 0.9518, 0.705], ["H", "1a", 0.566, 0.0607, 0.2837], ["H", "1a", 0.642, 0.4438, 0.6444], ["H", "1a", 0.9058, 0.5136, 0.1788], ["H", "1a", 0.9801, 0.9833, 0.4976], ["S", "1a", 0.1817, 0.2216, 0.3306], ["S", "1a", 0.4306, 0.2815, 0.8229], ["S", "1a", 0.5476, 0.7192, 0.1667], ["S", "1a", 0.7884, 0.7816, 0.6662], ["O", "1a", 0.1043, 0.1412, 0.1995], ["O", "1a", 0.0719, 0.1458, 0.4909], ["O", "1a", 0.1186, 0.4279, 0.3112], ["O", "1a", 0.2238, 0.4407, 0.8883], ["O", "1a", 0.2981, 0.1276, 0.8098], ["O", "1a", 0.3332, 0.755, 0.0622], ["O", "1a", 0.455, 0.6427, 0.3414], ["O", "1a", 0.4946, 0.1783, 0.3313], ["O", "1a", 0.4803, 0.8333, 0.6572], ["O", "1a", 0.513, 0.3565, 0.6457], ["O", "1a", 0.651, 0.2483, 0.9223], ["O", "1a", 0.6784, 0.8725, 0.1844], ["O", "1a", 0.7572, 0.5606, 0.1034], ["O", "1a", 0.8469, 0.5776, 0.6828], ["O", "1a", 0.9107, 0.8518, 0.502], ["O", "1a", 0.87, 0.8656, 0.7927]], "relaxed_in": "r²SCAN+rVV10", "before_relaxation": {"source": "a guess, made by putting other elements into another crystal's structure, and relaxing or resizing it with learned potentials", "space_group": "P1", "cell": {"a": 5.108, "b": 7.346, "c": 8.866, "alpha": 81.69, "beta": 86.34, "gamma": 81.07}, "sites": [["Na", "1a", 0, 0, 0], ["H", "1a", 0.1146, 0.4818, 0.8096], ["H", "1a", 0.3208, 0.5582, 0.3237], ["H", "1a", 0.4354, 0.9356, 0.722], ["H", "1a", 0.5578, 0.0747, 0.2711], ["H", "1a", 0.6752, 0.4347, 0.659], ["H", "1a", 0.8899, 0.5172, 0.1838], ["H", "1a", 0.9797, 0.9813, 0.4976], ["S", "1a", 0.1788, 0.2222, 0.3225], ["S", "1a", 0.4597, 0.2752, 0.8253], ["S", "1a", 0.5436, 0.7247, 0.1644], ["S", "1a", 0.8118, 0.7816, 0.6724], ["O", "1a", 0.0885, 0.1397, 0.2013], ["O", "1a", 0.0886, 0.1446, 0.4755], ["O", "1a", 0.1146, 0.4273, 0.3034], ["O", "1a", 0.2634, 0.4365, 0.8797], ["O", "1a", 0.3208, 0.121, 0.8136], ["O", "1a", 0.3326, 0.758, 0.0611], ["O", "1a", 0.4483, 0.6504, 0.3272], ["O", "1a", 0.4896, 0.1886, 0.3171], ["O", "1a", 0.5044, 0.8194, 0.677], ["O", "1a", 0.5466, 0.3449, 0.6592], ["O", "1a", 0.677, 0.2443, 0.9238], ["O", "1a", 0.6784, 0.8793, 0.1812], ["O", "1a", 0.7451, 0.5661, 0.1099], ["O", "1a", 0.8766, 0.5793, 0.6903], ["O", "1a", 0.9009, 0.8525, 0.5117], ["O", "1a", 0.9122, 0.8731, 0.7835]]}}, "notes_on_the_results": {"notes": ["DFT reaches this structure both by itself and after a learned potential has taken the relaxation's first steps. No distortion of lower symmetry was looked for, except any that an order of spins or orbitals brings, so the crystal may be unstable against one.", "Through its 6 O, Na shares corners with 6 S. Through their 4 O, S1 and S4 each share a corner with 1 Na. Through their 4 O, S2 and S3 each share corners with 2 Na.", "The strongest bonds, judged by their lengths, form layers, and the shortest contact between those is H–O at 1.59 Å. Between atoms other than H it is O–O at 2.59 Å.", "No moments survive from a start with parallel spins.", "The band gap is indirect, from a point near k = (0.2, −0.29, 0.01) to Γ. The least direct gap lies at Γ. Here k is in the reciprocal axes of the conventional cell."]}, "run_times": {"relaxation_and_ground_state": ["The learned potential PET-MAD, first guess at the structure, which DFT may not use (28 atoms): 26 s on 4 vCPUs (AMD EPYC).", "r²SCAN+rVV10 single point, 2 runs (28 atoms, 30 k-points, spin-polarised): 10 to 12 s each on 16 vCPUs.", "r²SCAN+rVV10 relaxation, 4 runs (28 atoms): from 7 s (24 k-points, 2 steps) to 22 s (144 k-points, 2 steps) on 16 vCPUs (AMD EPYC), summing to 72 s.", "r²SCAN+rVV10 single point with band energies, 2 runs (28 atoms, 30 k-points): 10 s (bands at 22 k-points) and 23 s (bands at 129 k-points) on 16 vCPUs (AMD EPYC).", "Together these used 36 vCPU-minutes."]}}